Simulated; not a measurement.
{"material": "amorphous SiO₂/largely crystalline HfO₂ with an oxide layer of 50% Ce and 50% Po", "family": "dipole layers between amorphous silica and largely crystalline hafnia", "design": {"dopant": "Ce", "codopant": "Po", "share": 50}, "added_cations_1e14_per_cm2": {"Ce": 3.63, "Po": 3.63}, "method": "Learned potentials made this structure. NEP89 quenched the two films, and PET-MAD relaxed them, and then, with every mass set to 25 u, melted the middle of the stack at 5000 K, held it at 3200 K for 4.5 ps, cooled it to 1400 K in 9 ps and then to 100 K, and relaxed it. r²SCAN at 500 eV (PAW, Γ point, dipole correction) then relaxed it for up to 12 steps, towards 0.12 eV/Å. Atoms tagged 0 stayed where the potentials put them, and those tagged 2 moved as one body. The undoped stacks' and crystalline oxides' values were calculated beforehand in the DFT code, with the same PAW files. A threshold shift is the vacuum step of a blank, which is the same stack with a layer of HfO₂, less this stack's.", "check_against_measurements": "This method missed its check: for six elements, differences between mean shifts were 0.32 V off, where 0.25 was allowed and predicting no change gives 0.44. That supports a large change's direction, and not its size. The other quantities are unchecked. No measured shift was compared for Ce. No measured shift was compared for Po.", "limits": "There is no silicon channel, gate metal or fixed charge, and the layer was put at the interface by hand. The potentials have no explicit long-range electrostatics. PET-MAD's energies favour large dipoles more than r²SCAN's do, so it probably exaggerates differences between layers. The slab's free faces can set its gap. The melt's height is fixed by an assumed volume for each oxide, which the added thickness mostly repeats.", "note": "This is one small glass. Its step scatters from glass to glass by 0.6 to 1.2 V, depending on the layer, so only the mean of many is a prediction. A state's shares are as the DFT code divides it among the atoms, and another division would give other shares.", "zero_of_the_shifts": "The blank only adds HfO₂ to HfO₂, which should shift nothing, yet its vacuum step lies 0.26 ± 0.05 V from that of the stack with no layer, for an unknown cause. So the zero of these shifts is unsure by about that much, and those from the blank were mostly more negative than the measured ones.", "threshold_shift_of_all_cells_V": {"mean": -0.741, "standard_error": 0.06, "cells": 122, "mean_from_the_stack_with_no_layer": -0.474}, "r2SCAN": {"vacuum_step_hafnia_less_silica_eV": -0.724, "slab_gap_eV": 1.596, "highest_filled_state_shares": {"O": 0.95, "Si": 0.0, "Hf": 0.04, "Ce": 0.0, "Po": 0.0}, "lowest_empty_state_shares": {"O": 0.04, "Si": 0.0, "Hf": 0.0, "Ce": 0.96, "Po": 0.0}, "threshold_shift_V": -0.242, "largest_force_left_eV_per_angstrom": 0.099, "dopants": {"Ce": {"effective_coordination_number": 5.11, "oxygen_bond_angstrom": 2.239, "share_of_its_oxygens_on_Si": 0.39, "share_of_its_oxygens_on_Hf": 0.39}, "Po": {"effective_coordination_number": 4.24, "oxygen_bond_angstrom": 2.119, "share_of_its_oxygens_on_Si": 0.61, "share_of_its_oxygens_on_Hf": 0.17}}, "Si_O_Si_bridges": 39, "oxygens_on_one_Si": 18, "O_O_bonds": 0}, "HSE06_on_that_structure": {"vacuum_step_hafnia_less_silica_eV": -0.767, "slab_gap_eV": 3.001}, "structure_from_the_learned_potentials": {"cell_angstrom": [10.5, 10.5, 29.0], "elements": "O Si Si Si O O O Si O O O O O O O Si O O Si Si O O Si O O Si O O Si O Si O Si O Si O O O Si O O O O O Si Si O O O Si O O O O Si O O Si O O O O O Si O Si O Si Si Si O O O O Hf O O O Hf Hf O Hf O Hf Hf O O Hf O O O O Hf O O O O Hf Hf O O O Hf O O Hf O O O O Hf O Hf Hf O O Hf Hf Hf O O O O O O O O O Hf O O Hf Hf Hf Hf O O O O Hf O O O O O O O Ce O O O Po O Ce Po O O O O O O O O Po Ce Ce Po O", "tags": "000101011001010100111011011100010111100000010000100101010111101011000101121212111112222212121112122222221121222112121211212212111121221211222111111111111111111111111111", "positions_angstrom": [[7.743, 0.365, 5.383], [9.655, 6.299, 8.002], [7.18, 1.645, 6.258], [8.862, 6.119, 10.949], [1.966, 5.513, 5.585], [2.828, 3.981, 9.528], [10.245, 7.582, 7.216], [2.208, 9.184, 10.16], [3.617, 8.995, 10.926], [6.762, 8.245, 5.188], [7.498, 1.3, 7.836], [9.576, 0.795, 10.07], [8.402, 5.485, 7.351], [2.92, 4.414, 16.469], [0.429, 5.288, 7.923], [1.174, 6.894, 11.774], [3.124, 0.401, 6.609], [3.268, 7.054, 7.347], [4.422, 4.125, 15.881], [3.431, 5.185, 10.416], [7.517, 6.908, 11.352], [9.973, 4.476, 5.631], [8.131, 10.216, 13.987], [3.624, 5.853, 18.436], [5.882, 6.712, 7.176], [1.679, 2.171, 12.453], [10.146, 6.359, 11.908], [8.477, 10.264, 12.375], [1.796, 0.036, 7.479], [5.55, 1.588, 6.058], [4.544, 6.226, 7.934], [1.186, 8.014, 10.602], [3.195, 3.532, 8.026], [9.257, 6.66, 9.487], [8.014, 3.454, 12.094], [7.673, 2.023, 11.399], [8.493, 4.52, 10.962], [1.057, 1.199, 8.374], [6.973, 10.341, 8.385], [4.412, 6.795, 5.049], [4.245, 4.676, 7.551], [9.366, 8.758, 5.197], [4.045, 2.17, 8.134], [3.612, 9.328, 18.266], [7.913, 9.271, 5.777], [8.308, 4.665, 5.954], [7.144, 5.593, 5.15], [2.264, 9.379, 8.525], [4.429, 4.878, 14.39], [2.872, 6.86, 5.769], [5.365, 10.351, 8.027], [4.39, 6.238, 9.563], [7.734, 9.245, 7.426], [7.67, 6.26, 14.01], [6.051, 6.814, 5.564], [1.485, 0.012, 10.708], [7.751, 3.126, 5.928], [8.27, 0.572, 10.983], [2.353, 3.603, 12.998], [1.697, 7.266, 13.253], [4.215, 2.527, 15.348], [1.903, 3.441, 7.014], [9.214, 3.443, 13.186], [0.908, 4.65, 6.491], [2.192, 5.796, 11.176], [3.95, 1.394, 16.512], [0.64, 10.018, 6.508], [0.274, 8.526, 6.017], [4.538, 0.976, 7.176], [0.644, 1.164, 9.975], [1.712, 7.989, 5.379], [7.234, 10.262, 9.985], [2.522, 0.649, 16.536], [2.347, 5.831, 22.13], [10.112, 2.406, 19.677], [10.32, 2.336, 21.923], [3.151, 7.504, 16.384], [2.348, 9.331, 22.133], [4.998, 2.356, 19.838], [4.996, 5.758, 19.883], [6.165, 4.028, 20.37], [10.14, 5.863, 19.634], [3.791, 2.203, 17.985], [3.814, 9.33, 23.53], [6.478, 0.587, 22.428], [7.594, 2.338, 22.131], [5.066, 5.836, 21.946], [6.478, 7.585, 22.429], [3.685, 3.93, 19.974], [5.109, 0.584, 23.903], [6.869, 7.627, 16.457], [7.924, 4.087, 23.947], [10.187, 9.325, 19.806], [8.957, 9.497, 17.783], [0.926, 4.154, 20.219], [7.591, 9.337, 22.133], [0.993, 0.531, 20.242], [3.814, 2.33, 23.53], [9.071, 2.335, 23.511], [10.363, 7.586, 23.878], [7.922, 0.588, 23.946], [10.319, 5.834, 21.923], [3.813, 5.83, 23.528], [5.066, 9.336, 21.947], [1.03, 7.627, 20.183], [2.334, 0.575, 18.63], [2.666, 7.58, 23.946], [8.408, 4.085, 16.068], [2.666, 4.08, 23.946], [5.109, 7.582, 23.903], [1.234, 0.58, 22.411], [6.538, 5.756, 18.576], [2.509, 7.551, 18.538], [1.234, 4.08, 22.408], [3.763, 0.636, 20.06], [2.665, 0.58, 23.951], [7.516, 3.984, 17.873], [9.071, 5.834, 23.511], [2.342, 4.161, 18.512], [6.38, 9.358, 18.382], [10.364, 4.082, 23.879], [1.12, 5.836, 18.237], [10.361, 0.585, 23.879], [5.109, 4.084, 23.904], [6.25, 7.606, 20.272], [5.067, 2.337, 21.947], [6.291, 0.584, 20.287], [8.919, 6.176, 17.803], [4.911, 9.341, 19.862], [0.308, 7.687, 16.081], [2.348, 2.329, 22.132], [7.436, 7.537, 18.481], [1.233, 7.581, 22.408], [9.07, 9.335, 23.511], [7.569, 0.613, 18.604], [7.593, 5.836, 22.131], [4.951, 7.852, 13.194], [6.453, 2.299, 18.396], [7.924, 7.585, 23.945], [6.478, 4.086, 22.429], [10.319, 9.335, 21.923], [3.796, 9.833, 14.409], [8.981, 0.525, 20.008], [6.559, 9.885, 14.173], [5.73, 4.236, 16.734], [3.77, 7.624, 20.116], [0.688, 1.618, 13.59], [6.08, 6.154, 12.69], [6.658, 3.939, 12.814], [8.899, 2.094, 18.0], [8.602, 1.068, 14.802], [4.36, 3.112, 12.996], [4.518, 4.622, 11.502], [5.149, 8.898, 15.973], [10.398, 9.635, 16.238], [9.003, 9.025, 14.739], [3.14, 1.366, 12.31], [1.043, 9.379, 18.215], [1.186, 2.371, 18.388], [0.246, 5.068, 15.036], [8.97, 4.158, 19.494], [0.956, 2.406, 10.988], [5.252, 0.45, 16.563], [4.672, 9.795, 12.623], [8.879, 6.336, 15.596], [2.012, 6.246, 15.122], [9.893, 2.784, 14.94], [8.99, 7.665, 19.857]]}, "structure_after_r2SCAN": {"cell_angstrom": [10.5, 10.5, 29.0], "elements": "O Si Si Si O O O Si O O O O O O O Si O O Si Si O O Si O O Si O O Si O Si O Si O Si O O O Si O O O O O Si Si O O O Si O O O O Si O O Si O O O O O Si O Si O Si Si Si O O O O Hf O O O Hf Hf O Hf O Hf Hf O O Hf O O O O Hf O O O O Hf Hf O O O Hf O O Hf O O O O Hf O Hf Hf O O Hf Hf Hf O O O O O O O O O Hf O O Hf Hf Hf Hf O O O O Hf O O O O O O O Ce O O O Po O Ce Po O O O O O O O O Po Ce Ce Po O", "tags": "000101011001010100111011011100010111100000010000100101010111101011000101121212111112222212121112122222221121222112121211212212111121221211222111111111111111111111111111", "positions_angstrom": [[7.743, 0.365, 5.383], [9.655, 6.299, 8.002], [7.18, 1.645, 6.258], [8.766, 6.303, 10.952], [1.966, 5.513, 5.585], [2.8, 3.985, 9.513], [10.245, 7.582, 7.216], [2.152, 9.179, 10.143], [3.554, 8.963, 10.906], [6.762, 8.245, 5.188], [7.498, 1.3, 7.836], [9.553, 0.855, 9.988], [8.402, 5.485, 7.351], [2.99, 4.425, 16.24], [0.429, 5.288, 7.923], [1.119, 6.916, 11.702], [3.124, 0.401, 6.609], [3.268, 7.054, 7.347], [4.514, 4.21, 15.69], [3.385, 5.212, 10.379], [7.504, 7.234, 11.296], [9.973, 4.476, 5.631], [8.159, 10.289, 13.916], [3.804, 5.902, 18.168], [5.882, 6.712, 7.176], [1.679, 2.176, 12.447], [10.087, 6.402, 11.886], [8.506, 10.459, 12.32], [1.796, 0.036, 7.479], [5.55, 1.588, 6.058], [4.544, 6.226, 7.934], [1.117, 7.999, 10.502], [3.195, 3.532, 8.026], [9.235, 6.68, 9.468], [7.925, 3.506, 12.071], [7.632, 2.155, 11.209], [8.174, 4.764, 11.05], [1.057, 1.199, 8.374], [6.973, 10.341, 8.385], [4.412, 6.795, 5.049], [4.245, 4.676, 7.551], [9.366, 8.758, 5.197], [4.045, 2.17, 8.134], [3.804, 9.375, 17.965], [7.913, 9.271, 5.777], [8.308, 4.665, 5.954], [7.144, 5.593, 5.15], [2.264, 9.379, 8.525], [4.478, 4.962, 14.217], [2.872, 6.86, 5.769], [5.365, 10.351, 8.027], [4.347, 6.279, 9.55], [7.734, 9.245, 7.426], [7.738, 6.153, 13.758], [6.051, 6.814, 5.564], [1.419, -0.006, 10.704], [7.751, 3.126, 5.928], [8.252, 0.684, 10.908], [2.345, 3.627, 12.967], [1.68, 7.336, 13.142], [4.376, 2.61, 15.125], [1.903, 3.441, 7.014], [9.201, 3.405, 13.051], [0.908, 4.65, 6.491], [2.125, 5.789, 11.13], [4.081, 1.453, 16.258], [0.64, 10.018, 6.508], [0.274, 8.526, 6.017], [4.538, 0.976, 7.176], [0.629, 1.178, 9.966], [1.712, 7.989, 5.379], [7.214, 10.296, 9.983], [2.64, 0.744, 16.267], [2.573, 5.899, 21.823], [10.293, 2.477, 19.399], [10.546, 2.404, 21.617], [3.311, 7.521, 16.142], [2.574, 9.4, 21.826], [5.181, 2.397, 19.546], [5.192, 5.827, 19.586], [6.414, 4.066, 19.988], [10.333, 5.956, 19.344], [3.948, 2.258, 17.728], [4.039, 9.398, 23.224], [6.704, 0.655, 22.122], [7.819, 2.406, 21.824], [5.291, 5.904, 21.64], [6.704, 7.653, 22.122], [3.901, 3.993, 19.722], [5.334, 0.652, 23.596], [7.039, 7.658, 16.2], [8.15, 4.155, 23.64], [10.381, 9.4, 19.524], [9.149, 9.55, 17.504], [1.124, 4.23, 19.924], [7.816, 9.405, 21.827], [1.189, 0.589, 19.95], [4.039, 2.398, 23.224], [9.296, 2.403, 23.204], [10.588, 7.654, 23.571], [8.148, 0.656, 23.639], [10.544, 5.903, 21.617], [4.038, 5.898, 23.222], [5.291, 9.404, 21.641], [1.234, 7.694, 19.879], [2.502, 0.624, 18.358], [2.891, 7.648, 23.64], [8.42, 4.19, 15.901], [2.891, 4.148, 23.64], [5.334, 7.65, 23.597], [1.459, 0.649, 22.105], [6.756, 5.875, 18.31], [2.689, 7.603, 18.274], [1.459, 4.148, 22.102], [3.95, 0.683, 19.771], [2.891, 0.648, 23.645], [7.595, 4.038, 17.734], [9.296, 5.902, 23.204], [2.518, 4.214, 18.297], [6.554, 9.434, 18.063], [10.59, 4.15, 23.573], [1.311, 5.905, 17.938], [10.587, 0.653, 23.572], [5.334, 4.152, 23.598], [6.457, 7.703, 19.976], [5.292, 2.405, 21.641], [6.498, 0.646, 19.978], [9.15, 6.332, 17.555], [5.111, 9.408, 19.569], [0.458, 7.732, 15.812], [2.574, 2.397, 21.826], [7.654, 7.651, 18.228], [1.458, 7.65, 22.102], [9.295, 9.403, 23.204], [7.771, 0.668, 18.295], [7.818, 5.904, 21.825], [4.991, 7.828, 13.1], [6.6, 2.301, 18.062], [8.149, 7.653, 23.639], [6.704, 4.154, 22.123], [10.544, 9.403, 21.617], [3.776, 9.837, 14.231], [9.174, 0.593, 19.713], [6.597, 9.894, 14.034], [5.765, 4.335, 16.61], [3.977, 7.686, 19.826], [0.705, 1.649, 13.607], [6.121, 6.131, 12.512], [6.581, 3.841, 12.879], [9.087, 2.171, 17.718], [8.607, 1.09, 14.82], [4.338, 3.123, 12.872], [4.502, 4.646, 11.415], [5.221, 8.913, 15.779], [10.567, 9.666, 15.942], [9.096, 9.078, 14.542], [3.128, 1.378, 12.245], [1.222, 9.444, 17.91], [1.359, 2.427, 18.123], [0.274, 5.056, 14.862], [9.171, 4.243, 19.212], [0.946, 2.41, 10.979], [5.361, 0.497, 16.278], [4.691, 9.739, 12.5], [8.938, 6.441, 15.367], [2.069, 6.228, 14.96], [9.859, 2.886, 14.87], [9.186, 7.757, 19.624]]}, "run_times": ["melt and quench of 2 cells with the learned potential PET-MAD, 64 runs (168 atoms): 2,161 to 6,933 s each on 4 vCPUs (AMD EPYC, Intel Xeon).", "r²SCAN relaxation, 127 runs (168 atoms): 713 to 6,654 s each on 16 vCPUs (AMD EPYC, Intel Xeon).", "HSE06 single point, 4 runs (168 atoms): 959 to 1,657 s each on 16 vCPUs (AMD EPYC, Intel Xeon).", "r²SCAN relaxation, with no result as it passed its time limit: 21,604 s on 16 vCPUs (Intel Xeon)."]}